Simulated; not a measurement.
{"formula": "Ba8SrSb6", "space_group": "R-3", "property": "electric field gradients and quadrupole couplings", "method": {"name": "r²SCAN+rVV10", "program": "dft", "known_error": "In our tests on 74 crystals, 83 quadrupole couplings of various elements lay typically 10% from the measured ones, and within 25% four times in five, though small ones can be far off."}, "notes": ["The gradients are for atoms at rest. Vzz is the tensor's principal value of largest size. A coupling is the size of eQVzz/h, for the isotope's tabulated quadrupole moment Q (Stone, IAEA, INDC(NDS)-0833, 2021). A site's number counts its element's sites in the structure's order.", "Spin–orbit coupling is left out, which can move the gradients at and beside Sb. In our tests it moved some heavy elements' by next to nothing, and Bi's in Bi₂Se₃ by over half."], "caution": "The crystal's structure or ground state is in some doubt; see the notes after the results.", "structure": {"cell": {"a": 10.132, "c": 21.972}, "sites": [["Ba", "6c", 0, 0, 0.3337], ["Ba", "18f", 0.0012, 0.3323, 0.2324], ["Sr", "3a", 0, 0, 0], ["Sb", "18f", 0.0009, 0.3292, 0.0699]], "relaxed_in": "r²SCAN+rVV10", "starting_structure": "a calculated one from the Alexandria database"}, "values": {"sites": {"Ba1": {"Vzz_1e21_V_per_m2": 7.72, "asymmetry": 0.0, "isotope": "137Ba", "quadrupole_coupling_size_MHz": 44.0, "highest_NQR_line_MHz": 22.0}, "Ba2": {"Vzz_1e21_V_per_m2": -2.77, "asymmetry": 0.27, "isotope": "137Ba", "quadrupole_coupling_size_MHz": 15.8, "highest_NQR_line_MHz": 8.0}, "Sr": {"Vzz_1e21_V_per_m2": 3.45, "asymmetry": 0.0, "isotope": "87Sr", "quadrupole_coupling_size_MHz": 25.5, "highest_NQR_line_MHz": 4.25}, "Sb": {"Vzz_1e21_V_per_m2": 2.8, "asymmetry": 0.23, "Vzz_axis": "along its bonds to Ba and Sr", "isotope": "121Sb", "quadrupole_coupling_size_MHz": 36.7, "highest_NQR_line_MHz": 10.9}}}, "ground_state": {"method": "r²SCAN+rVV10", "program": "dft", "energy_above_hull_meV_per_atom": 35, "magnetic_order": "none"}, "notes_on_the_results": {"notes": ["By Löwdin's projections, Sb's p orbital along the axis of Vzz holds 1.34 electrons, and the two across it 1.34 each on average. These counts move charge from anions to cations, so they compare only between sites with like neighbours, and to about 0.03 electron. In our tests an imbalance of under 0.2 electron followed the gradient poorly.", "The remaining notes are on the crystal's structure and ground state.", "In r²SCAN+rVV10, a gap as narrow as this crystal's is often half the real one, or less."]}, "run_times": {"this_property": ["r²SCAN+rVV10 single point with electric field gradients (15 atoms, 4×4×4 k-mesh): 12 s on 16 vCPUs (AMD EPYC).", "r²SCAN+rVV10 single point (15 atoms, 4×4×4 k-mesh): 17 s on 16 vCPUs (AMD EPYC).", "Together these used 7.7 vCPU-minutes."]}}